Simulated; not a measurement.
{"formula": "TaPd5Au2", "space_group": "I4/mmm", "property": "orbital make-up of the electronic states", "method": {"name": "r²SCAN, with Löwdin's projections of the states", "program": "our DFT code", "known_error": "In our tests on 61 crystals, our DFT code and VASP agreed within 0.05 eV on a centre and 1 point on a share nine times in ten, but another choice of orbitals often changes a share by 10 to 60% of itself, and typically moves a centre by 0.1 eV, or by 0.3 for an early metal's d and 0.7 for a metal's p."}, "notes": ["Our DFT code projects the states on free atoms' orbitals, made orthogonal by Löwdin's method, and our own script averages over energy, so counts and shares are approximate.", "A shell's centre is the mean energy of the middle 80% of its filled states, over all its element's atoms, and its marks are the means around their 10% and 90% points. Its count includes its share of the bonds, so a formally empty shell has one too.", "Energies are from the Fermi level, and states are counted down to −12 eV, or −17 for Ta 5d. A shell may have gaps between its marks, so its centre is a mean and needn't be a level. Weight in a distant band can pull a mark far out, and the centre too.", "Densities of states are of both spins, and are converged to about 5%, except beside narrow peaks and in dips. Those at the Fermi level are averaged over about 0.1 eV, so beside a steep edge they take in its tail.", "The rest of the states lies in shells that aren't named, such as most elements' outer s, or in no orbital, as between the atoms. Most metals' empty p shells aren't projected on, so their neighbours' counts and shares take in part of that weight.", "These states are calculated without spin–orbit coupling, which would split Au 5d and Ta 5d."], "values": {"filled_shells": {"Ta 5d": {"electrons_per_atom": 3.6, "centre_eV": -3.56, "lower_mark_eV": -5.6, "upper_mark_eV": -0.7}, "Pd 4d": {"electrons_per_atom": 9.3, "centre_eV": -3.22, "lower_mark_eV": -5.4, "upper_mark_eV": -1.3}, "Au 5d": {"electrons_per_atom": 9.7, "centre_eV": -4.21, "lower_mark_eV": -6.0, "upper_mark_eV": -1.9}}, "states_at_the_fermi_level_per_eV_per_atom": 0.37, "mean_states_per_eV_per_atom_in_ranges_from_the_fermi_level": {"−1.5 to 0 eV": 0.74, "−0.3 to 0 eV": 0.42, "0 to 0.3 eV": 0.46, "0 to 1.5 eV": 0.5}, "shares_at_the_fermi_level_percent": {"Pd 4d": 35, "Ta 5d": 19, "Au 5d": 9, "the rest": 37}, "states_at_the_fermi_level_per_eV_per_atom_of_its_element": {"Ta 5d": 0.56, "Pd 4d": 0.21, "Au 5d": 0.14}}, "structure": {"cell": {"a": 3.993, "c": 15.794}, "sites": [["Ta", "2a", 0, 0, 0], ["Pd", "2b", 0, 0, 0.5], ["Pd", "8g", 0, 0.5, 0.1176], ["Au", "4e", 0, 0, 0.2543]], "relaxed_in": "r²SCAN", "starting_structure": "a calculated one from the Alexandria database"}, "ground_state": {"method": "r²SCAN", "program": "our DFT code", "energy_above_hull_meV_per_atom": 0, "magnetic_order": "none"}, "notes_on_the_results": {"notes": ["Within 1.5 eV of the Fermi level the density of states, per eV and atom and averaged over about 0.1 eV, is highest (1.27) at the lower end of that range. Within 1.5 eV of the Fermi level it is lowest (0.30) at −0.40 eV."]}, "run_times": {"this_property": ["Our DFT code, r²SCAN single point with density of states (8 atoms, 9×9×9 k-mesh, 17×17×17 k-mesh for the density of states): 26 s on 16 vCPUs (AMD EPYC)."]}}